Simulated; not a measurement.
{"formula": "C4H3CuI2N2", "space_group": "P2_1/c", "property": "band gap", "method": {"name": "HSE06, without phonons or spin–orbit coupling, but for the values that name the coupling", "program": "dft", "known_error": "In our tests on 80 compounds of Cu or Ag, HSE06 missed the measured gap by 0.35 eV on average, and was usually too narrow."}, "notes": ["The change that spin–orbit coupling makes to the gap is from HSE06 made self-consistent with it.", "Coordinates of k are in the reciprocal axes of the conventional cell.", "The remaining notes are on the crystal's structure and ground state.", "r²SCAN binds monovalent Cu in halides too weakly against divalent Cu and the metal, by 0.3 to 0.5 eV for each Cu atom in our tests against measurement. So it makes the real CuCl, CuBr and CuI unstable, and halides with less Cu too stable."], "structure": {"cell": {"a": 4.171, "b": 13.931, "c": 12.872, "beta": 93.82}, "sites": [["Cu", "4e", 0.0021, 0.1789, 0.1753], ["C", "4e", 0.1093, 0.6939, 0.6503], ["C", "4e", 0.1266, 0.6696, 0.547], ["C", "4e", 0.1131, 0.189, 0.5014], ["C", "4e", 0.134, 0.1647, 0.3976], ["N", "4e", 0.0157, 0.7279, 0.4689], ["N", "4e", 0.0224, 0.223, 0.3204], ["H", "4e", 0.2002, 0.6454, 0.711], ["H", "4e", 0.2304, 0.6019, 0.5251], ["H", "4e", 0.2406, 0.0974, 0.3753], ["I", "4e", 0.2793, 0.0922, 0.6182], ["I", "4e", 0.4991, 0.5575, 0.3287]], "relaxed_in": "r²SCAN+rVV10", "starting_structure": "a measured one from the Crystallography Open Database"}, "values": {"band_gap_eV": 1.88, "gap_type": "indirect", "valence_top_at": "Γ", "conduction_bottom_at": "zone-boundary point k = (0.5, 0, 0)", "least_direct_gap_eV": 2.05, "least_direct_gap_at": "Γ", "band_gap_with_spin_orbit_eV": 1.77, "least_direct_gap_with_spin_orbit_eV": 1.93}, "ground_state": {"method": "r²SCAN+rVV10", "program": "dft", "energy_above_hull_meV_per_atom": 284, "band_gap_eV": 0.99, "band_gap_with_spin_orbit_eV": 0.93, "magnetic_order": "none"}, "run_times": {"this_property": ["HSE06 single point with band energies (48 atoms, 12 k-points, bands at 6 k-points): 52 s on 32 vCPUs (AMD EPYC).", "HSE06 single point with band energies (48 atoms, 6 k-points, bands at 2 k-points): 32 s on 16 vCPUs (AMD EPYC).", "HSE06+SOC single point with band energies (48 atoms, 6 k-points, bands at 2 k-points): 2.3 min on 32 vCPUs (AMD EPYC).", "Together these used 1.8 vCPU-hours."]}}